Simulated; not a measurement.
{"formula": "Ca3BiO6", "space_group": "R-3", "property": "phonon spectrum", "method": {"name": "harmonic phonons by finite displacements in r²SCAN", "program": "The DFT code for the forces and phonopy 4.13 for the interpolation, with our own scripts for the force constants and sums", "known_error": "In our tests on crystals that r²SCAN makes magnetic metals, the highest optical frequency at Γ, without any longitudinal shift, was typically 4% from the measured one and at worst 19% (12 crystals), but it gave a stable ferromagnet (hcp Co) a large imaginary mode in two programs."}, "notes": ["The force constants are from frozen waves at 4 distinct wavevectors, on a superlattice that is at least 13 Å across.", "The electrons are smeared by 0.15 eV, which weakens any anomaly that comes from the Fermi surface.", "The sums over the modes are given whether or not the crystal survives to each temperature, and leave out anharmonicity, thermal expansion, the electrons' part and the spins' part.", "The k-points can move a metal's low modes far: in our tests a denser mesh raised one by half in one metal, and made a large imaginary one real in another.", "The spectrum is that of this magnetic state, and weak moments that the real metal lacks could hide an instability.", "An instability that the Fermi surface causes between the calculated wavevectors could be missed, as could a weak one to a uniform strain.", "The Debye temperature is that of a Debye spectrum with the same mean frequency, and can lie far from the usual one, which rests on the sound waves.", "The dispersion's lines are in the reciprocal axes of the conventional cell, and run from Γ up to the wave that doubles the primitive cell. A point with * is interpolated, which is least sure for the lowest branches, and can make a real mode imaginary.", "Wavevectors q are in the reciprocal axes of the conventional cell.", "The vibrations are calculated without spin–orbit coupling, which can shift them with such heavy atoms.", "The remaining notes are on the crystal's structure and ground state.", "Without a U, r²SCAN can turn an insulating oxide or halide with moments into a metal.", "r²SCAN can give a metal moments that are too large, or that the real one lacks, and can choose the wrong order."], "caution": "Some of these results are doubtful; see the notes after them.", "values": {"has_imaginary_modes": false, "highest_frequency_cm-1": 595, "optical_frequencies_at_gamma_cm-1": [80, 85, 85, 124, 124, 149, 159, 159, 160, 164, 164, 178, 194, 200, 200, 204, 216, 216, 218, 218, 233, 248, 248, 250, 258, 258, 264, 264, 273, 284, 290, 290, 292, 307, 310, 310, 327, 327, 329, 334, 343, 345, 345, 371, 371, 458, 458, 474, 507, 507, 513, 513, 523, 523, 549, 552, 595], "frequencies_at_zone_boundary_cm-1": {"q = (1/2, 0, 1/2)": [55, 55, 63, 64, 94, 98, 126, 134, 144, 145, 156, 157, 159, 167, 176, 178, 189, 194, 207, 209, 213, 218, 224, 232, 239, 249, 253, 253, 258, 261, 265, 268, 271, 281, 290, 297, 299, 304, 310, 320, 324, 331, 335, 342, 354, 361, 373, 379, 450, 464, 467, 490, 506, 516, 517, 523, 527, 554, 563, 581], "q = (0, 1/2, 1)": [63, 71, 76, 81, 100, 102, 107, 119, 137, 139, 158, 159, 166, 166, 180, 184, 191, 191, 197, 199, 203, 217, 218, 231, 239, 246, 250, 256, 256, 259, 270, 270, 273, 278, 281, 290, 297, 301, 313, 318, 328, 336, 337, 346, 350, 359, 372, 385, 447, 461, 470, 484, 494, 516, 518, 531, 537, 547, 567, 570], "q = (0, 0, 3/2)": [82, 82, 82, 82, 84, 89, 116, 116, 124, 124, 152, 174, 178, 178, 182, 182, 182, 183, 188, 199, 199, 213, 226, 226, 246, 246, 248, 249, 263, 263, 264, 264, 268, 268, 274, 293, 293, 296, 304, 309, 326, 326, 358, 358, 366, 366, 375, 375, 458, 458, 471, 479, 479, 529, 533, 533, 535, 535, 550, 571]}, "dispersion_cm-1": {"(ζ, 0, 0)": {"ζ = 0": [0, 0, 0, 80, 85, 85, 124, 124, 149, 159, 159, 160, 164, 164, 178, 194, 200, 200, 204, 216, 216, 218, 218, 233, 248, 248, 250, 258, 258, 264, 264, 273, 284, 290, 290, 292, 307, 310, 310, 327, 327, 329, 334, 343, 345, 345, 371, 371, 458, 458, 474, 507, 507, 513, 513, 523, 523, 549, 552, 595], "ζ = 3/4*": [66, 69, 70, 78, 94, 101, 121, 123, 135, 148, 150, 151, 162, 171, 175, 184, 186, 191, 201, 205, 208, 213, 223, 233, 241, 245, 247, 255, 259, 262, 263, 268, 271, 279, 281, 292, 299, 300, 305, 312, 327, 334, 343, 346, 358, 365, 373, 380, 452, 459, 469, 485, 490, 524, 526, 528, 530, 548, 557, 576], "ζ = 3/2": [63, 71, 76, 81, 100, 102, 107, 119, 137, 139, 158, 159, 166, 166, 180, 184, 191, 191, 197, 199, 203, 217, 218, 231, 239, 246, 250, 256, 256, 259, 270, 270, 273, 278, 281, 290, 297, 301, 313, 318, 328, 336, 337, 346, 350, 359, 372, 385, 447, 461, 470, 484, 494, 516, 518, 531, 537, 547, 567, 570]}, "(ζ, ζ, 0)": {"ζ = 0": [0, 0, 0, 80, 85, 85, 124, 124, 149, 159, 159, 160, 164, 164, 178, 194, 200, 200, 204, 216, 216, 218, 218, 233, 248, 248, 250, 258, 258, 264, 264, 273, 284, 290, 290, 292, 307, 310, 310, 327, 327, 329, 334, 343, 345, 345, 371, 371, 458, 458, 474, 507, 507, 513, 513, 523, 523, 549, 552, 595], "ζ = 1/3*": [54, 58, 73, 82, 92, 98, 113, 133, 137, 142, 151, 156, 165, 172, 177, 184, 191, 194, 198, 203, 212, 218, 226, 232, 238, 244, 251, 254, 257, 262, 268, 270, 273, 278, 287, 294, 298, 301, 309, 316, 328, 334, 335, 342, 356, 361, 373, 381, 450, 459, 469, 489, 498, 515, 519, 525, 530, 554, 564, 577], "ζ = 1/2": [63, 71, 76, 81, 100, 102, 107, 119, 137, 139, 158, 159, 166, 166, 180, 184, 191, 191, 197, 199, 203, 217, 218, 231, 239, 246, 250, 256, 256, 259, 270, 270, 273, 278, 281, 290, 297, 301, 313, 318, 328, 336, 337, 346, 350, 359, 372, 385, 447, 461, 470, 484, 494, 516, 518, 531, 537, 547, 567, 570]}, "(0, 0, ζ)": {"ζ = 0": [0, 0, 0, 80, 85, 85, 124, 124, 149, 159, 159, 160, 164, 164, 178, 194, 200, 200, 204, 216, 216, 218, 218, 233, 248, 248, 250, 258, 258, 264, 264, 273, 284, 290, 290, 292, 307, 310, 310, 327, 327, 329, 334, 343, 345, 345, 371, 371, 458, 458, 474, 507, 507, 513, 513, 523, 523, 549, 552, 595], "ζ = 3/4*": [50, 50, 74, 87, 91, 91, 131, 131, 145, 147, 147, 155, 155, 160, 185, 185, 186, 191, 195, 210, 210, 223, 223, 224, 245, 248, 248, 256, 256, 260, 264, 264, 276, 283, 283, 294, 299, 299, 306, 315, 329, 329, 347, 347, 347, 358, 378, 378, 455, 455, 469, 490, 490, 524, 524, 532, 532, 545, 551, 583], "ζ = 3/2": [82, 82, 82, 82, 84, 89, 116, 116, 124, 124, 152, 174, 178, 178, 182, 182, 182, 183, 188, 199, 199, 213, 226, 226, 246, 246, 248, 249, 263, 263, 264, 264, 268, 268, 274, 293, 293, 296, 304, 309, 326, 326, 358, 358, 366, 366, 375, 375, 458, 458, 471, 479, 479, 529, 533, 533, 535, 535, 550, 571]}}, "density_of_states": {"bin_width_cm-1": 40, "percent_of_modes": [1, 6, 5, 9, 11, 10, 15, 11, 9, 4, 0, 5, 6, 7, 3]}, "mean_frequency_cm-1": 284, "mean_frequency_by_element_cm-1": {"Ca": 206, "Bi": 120, "O": 349}, "debye_temperature_of_the_mean_frequency_K": 544, "widest_gap_cm-1": 62, "branch_groups": [{"branches": 48, "range_cm-1": [0, 385], "kinetic_energy_percent": {"O": 51, "Ca": 37, "Bi": 12}}, {"branches": 12, "range_cm-1": [447, 595], "kinetic_energy_percent": {"O": 97}}], "zero_point_energy_meV_per_atom": 52.7, "vibrational_free_energy_meV_per_atom": {"50 K": 52, "100 K": 51, "200 K": 40, "298 K": 20, "600 K": -79, "1000 K": -267}, "vibrational_entropy_J_per_K_mol_atoms": {"50 K": 1.5, "100 K": 5.7, "200 K": 15.2, "298 K": 23.0, "600 K": 38.8, "1000 K": 51.2}, "isochoric_heat_capacity_J_per_K_mol_atoms": {"50 K": 3.3, "100 K": 9.5, "200 K": 17.6, "298 K": 20.9, "600 K": 23.8, "1000 K": 24.5}, "isochoric_specific_heat_at_298_K_J_per_g_K": 0.493, "mean_on_site_force_constant_N_per_m": {"Ca": 112, "Bi": 295, "O": 131}, "rms_displacement_along_one_axis_at_298_K_Å": {"Ca": 0.09, "Bi": 0.078, "O": 0.098}, "rms_displacement_along_one_axis_at_0_K_Å": {"Ca": 0.049, "Bi": 0.031, "O": 0.061}, "rms_displacement_by_axis_at_298_K_Å": {"Ca": {"c": 0.095, "perpendicular to c": 0.087}, "Bi": {"c": 0.081, "perpendicular to c": 0.077}, "O": {"c": 0.104, "perpendicular to c": 0.095}}}, "structure": {"cell": {"a": 9.63, "c": 11.329}, "sites": [["Ca", "18f", 0.0385, 0.2675, 0.2084], ["Bi", "3a", 0, 0, 0], ["Bi", "3b", 0, 0, 0.5], ["O", "18f", 0.0268, 0.1816, 0.8844], ["O", "18f", 0.0286, 0.2007, 0.4046]], "relaxed_in": "r²SCAN", "starting_structure": "a calculated one from the Alexandria database"}, "ground_state": {"method": "r²SCAN", "program": "dft", "energy_above_hull_meV_per_atom": 86, "magnetic_order": "ferromagnetic"}, "notes_on_the_results": {"notes": ["The zone's boundary is listed only where a wave doubles the cell. The softest mode there has 61% of its kinetic energy on Bi, 22% on Ca and 17% on O. Bi moves furthest.", "It's calculated as a metal, without LO–TO splitting, so if the real crystal has a gap, the top of each band of modes may be too low.", "The forces are those of its calculated ferromagnetic order at 0 K."]}, "run_times": {"this_property": ["r²SCAN single point, 96 runs (spin-polarised): from 16 s (20 atoms, 128 k-points) to 3.9 min (40 atoms, 64 k-points) on 16 vCPUs (AMD EPYC), summing to 2.4 h.", "phonopy, phonon spectrum and thermal properties from given force constants (20 atoms): 2 s on 4 vCPUs (Intel Xeon).", "phonopy, phonon density of states from given force constants (20 atoms): 2 s on 4 vCPUs (Intel Xeon).", "phonopy, phonon dispersion from given force constants (20 atoms): 2 s on 4 vCPUs (Intel Xeon).", "Together these used 39 vCPU-hours."]}}